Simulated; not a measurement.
{"fragment": "O", "formula": "O", "covered_by": "(Cp)*, 3 in the cell, or 1.7 a nm²", "abbreviations": {"Cp": "cyclopentadienyl, C5H5"}, "face": "Mo(110)", "about": "Part of a network of reactions for the thermal atomic layer deposition of Mo on itself. The slab was cut from the crystal at rev-vdW-DF2's lattice (a = 3.149 Å), and is 6.7 Å thick, with its lowest 50% of atoms held. In rev-vdW-DF2's tests of this slab with Cl, CO and an adatom, a finer k-mesh than the energies' moved an energy of adsorption by up to 0.03 eV (1.5%), a wider cell (where the site was the same) by 0.02 eV (0.8%), and more held layers by 0.02 eV (0.9%), where the percentages are of those energies' mean size. ", "method": "Plane-wave PAW DFT in our DFT code. rev-vdW-DF2 made the structures and vibrations, from starts that learned potentials proposed, and r²SCAN+rVV10, optB88-vdW and RPBE are single points on those structures. optB88-vdW is close kin to rev-vdW-DF2, so their agreement shows little. RPBE has no dispersion, so it binds large fragments too weakly, to the slab and to each other. A star marks what is adsorbed. Energies are electronic, with no zero-point energy unless they say so. PET-MAD ran with D3 dispersion. The slab is Mo100, with its lowest 50 atoms held, in a cell of 1.75 nm² by 22.5 Å, with a dipole correction. Its k-mesh is 2×2 shifted for structures and 3×3 for energies, which are extrapolated from a Gaussian smearing of 0.2 eV. Each energy had a search for lower electronic states. rev-vdW-DF2's also tested for a magnet, and the other methods have spin only where it found one. In a bond or a structure the slab's atoms are marked (s) and the layer's (l), and z is from the slab's highest atom under the layer alone. Atoms count as bonded within 1.22 times the sum of their covalent radii plus 0.1 Å, and hollows of different stacking aren't told apart. Wavenumbers are with the slab held still, so by the reduced mass the stretch of a bond to one of its atoms is too low, by up to about half where that atom is much the lighter. The layer is held still too, so the stretch of a heavy atom's bond to one of its light atoms can be several times too low. The layer's copies are spectators, and whatever the equation names is added to them. Every structure has that same count, which stay whole on the slab but are arranged anew, and its energy is taken against the layer alone, as its own search arranged it, which needn't be the lowest way. What is added can squeeze the spectators into the rest of a small cell, which can cost more than on a wide face at this coverage. Only a metal atom that is added, bare or in a complex, may bond to spectators, and not if one of its ligands is their like. Any other bond to one counts as another species, and so as another step. Whether such a layer would form, or last at a process's temperature, isn't tested here.", "the_layer_alone_in_rev-vdW-DF2": {"copies_by_their_bonds": {"C to 1 Mo; C to 2 Mo (×4)": 3}}, "known_errors": ["Against 9 binding energies of H, O and small molecules on Ru, Rh and Ir, derived from measurements, the mean absolute error was 0.33 eV (29% of the mean size) in rev-vdW-DF2, 0.49 (43%) in r²SCAN+rVV10, 0.33 (29%) in optB88-vdW and 0.29 (25%) in RPBE. In rev-vdW-DF2, all of them were too strong. RPBE's error is mostly that of NH₃ and two alkanes, which it binds too weakly or not at all. In rev-vdW-DF2, 7 differences between them of over 0.2 eV (0.61 on average) were 25% off, and 100% had the right sign. So rev-vdW-DF2 missed our pass mark (0.2 eV and 25%, with differences under 50% off and 85% right in sign). Trends between faces are barely tested. No measured case had a halogen, a precursor or a large ligand, or was on Mo or a compound.", "That check is of clean faces. Among spectators only two values were checked, water's binding among O on Ru and CO's barrier to burning among O on Rh (with 0.44 of a layer, against the measured 0.5), and the mean absolute error was 0.18 eV (20% of the mean size) in rev-vdW-DF2, 0.33 (37%) in r²SCAN+rVV10, 0.18 (21%) in optB88-vdW and 0.27 (30%) in RPBE. These are too few for a pass.", "A lower arrangement may exist. A fragment that is no step's reactant has seldom had such a start.", "Of 161 random states and tops on covered faces, a search twice as long from another seed found one lower by over 0.1 eV for 29 (18%), by 1.12 eV at most, and only a higher one for 25. It found one for 1 of the 2 that had none.", "In 14 random cases with no spin in the narrower cells, VASP's r²SCAN+rVV10 gave the saddles' heights over their two ends within 0.008 eV of this program's on average (1.0% of their mean size), and 0.04 eV at worst."], "search": "The learned potential PET-MAD relaxed 56 starts, and then 32 changes to the lowest. Another learned potential relaxed the lowest again. DFT relaxed 3 of the proposed structures.", "reaction": "H2O(g) → O* + H2(g)", "its_energy_eV": {"covered": {"rev-vdW-DF2": -1.83, "r²SCAN+rVV10": -1.94, "optB88-vdW": -1.91, "RPBE": -1.29, "range": "0.65 eV, 37% of their mean size (0.11 eV without RPBE)", "signs": "agree"}, "clean": {"rev-vdW-DF2": -1.82, "r²SCAN+rVV10": -1.92, "optB88-vdW": -1.91, "RPBE": -1.41}}, "rise_from_the_clean_face_eV": {"rev-vdW-DF2": -0.01, "r²SCAN+rVV10": -0.03, "optB88-vdW": 0.0, "RPBE": 0.11, "range": "0.14 eV, of values near zero (0.03 eV without RPBE)", "signs": "too near zero to tell"}, "in_rev-vdW-DF2": {"bonded": "O to 3 Mo", "bonded_on_the_clean_face": "O to 3 Mo", "bonds_to_the_slab_Å": {"O1–Mo(s)": [2.04, 2.06, 2.07]}, "bader_charge_e": -1.1, "work_function_eV": {"the_layer_alone": 3.71, "with_it": 3.78}, "wavenumbers_cm-1": "309 343 483", "to_the_nearest_spectators_Å": ["O1–H(l) 2.92", "O1–H(l) 3.27", "O1–H(l) 5.04"], "structure_Å": "O1 0.00 0.00 1.11; Mo(s) -0.34 -1.69 -0.04; Mo(s) -1.32 0.89 -0.17; Mo(s) 1.46 0.85 -0.07; H(l) -0.14 2.62 2.39; H(l) -2.96 0.05 2.50; H(l) 2.34 4.22 2.56"}, "notes": ["Some of the clean face's values are from a cell of another width."], "run_times": ["a search for a fragment's layers with the learned potential PET-MAD (190 atoms): 2,971 s on 16 vCPUs (AMD EPYC).", "anneals by molecular dynamics, and relaxations with a learned potential, and not DFT (130 atoms): 124 s on one shared H100.", "relaxations with a learned potential, and not DFT, 2 runs (130 to 131 atoms): 2 s each on one shared H100.", "rev-vdW-DF2 relaxation of a slab in our DFT code, 7 runs (130 to 131 atoms): 155 to 438 s each on 16 vCPUs (AMD EPYC, Intel Xeon).", "rev-vdW-DF2 single point on a slab in our DFT code, with a search for lower electronic states, 4 runs (130 to 131 atoms): 72 to 773 s each on 16 vCPUs (AMD EPYC, Intel Xeon).", "a search for a fragment's poses with the learned potential PET-MAD (101 atoms): 49 s on 16 vCPUs (AMD EPYC).", "a search for a fragment's poses among spectators with the learned potential PET-MAD (131 atoms): 180 s on 16 vCPUs (AMD EPYC).", "r²SCAN+rVV10 single point on a slab in our DFT code, with a search for lower electronic states, 2 runs (130 to 131 atoms): 349 to 358 s each on 16 vCPUs (Intel Xeon).", "optB88-vdW single point on a slab in our DFT code, with a search for lower electronic states, 2 runs (130 to 131 atoms): 148 to 298 s each on 16 vCPUs (AMD EPYC, Intel Xeon).", "RPBE single point on a slab in our DFT code, with a search for lower electronic states, 2 runs (130 to 131 atoms): 107 to 121 s each on 16 vCPUs (AMD EPYC).", "rev-vdW-DF2 force constants of an adsorbate by finite differences in our DFT code (131 atoms): 273 s on 16 vCPUs (Intel Xeon)."]}